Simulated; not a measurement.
{"formula": "TaIrSi", "space_group": "F-43m", "property": "lattice thermal conductivity", "of": {"temperature_K": 300}, "method": {"name": "the phonons' Boltzmann equation with three-phonon, four-phonon and isotope scattering, and wave-like tunnelling between branches, on forces from r²SCAN", "program": "The DFT code, phono3py 4.13 and FourPhonon 1.3, with our own scripts for the force constants", "known_error": "In our test of r²SCAN near 300 K on 44 crystals that are bonded in three dimensions, it lay typically 13% above single crystals' measured values and 50% above polycrystals', and one in ten was off by a factor of 2."}, "notes": ["The conductivity is a mean over directions, for the perfect lattice as it is at 0 K, whether or not that survives to this temperature.", "The force constants were fitted to the forces in 78 randomly displaced supercells, with Born charges found by perturbation theory with r²SCAN.", "The strongest bonds set the cubic forces' share, which says little of a loosely held atom.", "The carriers' medians are weighted by the heat that each mode carries, and that of the free path needn't be the product of the other two. These medians follow whichever modes still carry the heat, so more scattering can raise them.", "Branches are counted from the lowest at each wavevector.", "The phonons' mesh has 4,913 wavevectors, and a listed mode's share of the heat is that of all its equivalent wavevectors together. The modes nearest Γ also stand for the longer waves that the mesh misses, so their shares, and those of the lowest frequencies, depend on the mesh.", "The grains' walls are taken to scatter every phonon.", "The crystal is taken as perfectly ordered, and any mixing of its elements on one kind of site, as in a solid solution, would usually lower the conductivity, and greatly if their masses differ widely.", "Wavevectors q are in the reciprocal axes of the conventional cell.", "The values leave out spin–orbit coupling.", "The remaining notes are on the crystal's structure and ground state.", "In an intermetallic compound, boride, carbide or silicide of a transition metal, the gap in r²SCAN can be too wide as well as too narrow."], "values": {"conductivity_W_per_m_K": 50, "isotopically_pure_conductivity_W_per_m_K": 50, "conductivity_in_100_nm_grains_W_per_m_K": 19, "frequency_below_which_heat_is_carried_in_100_nm_grains_cm-1": {"50%": 97, "90%": 168}, "percent_of_heat_by_the_lowest_three_branches_in_100_nm_grains": 92, "lattice_thermal_diffusivity_mm2_per_s": 23, "isochoric_heat_capacity_MJ_per_m3_K": 2.18, "heat_carriers": {"median_free_path_nm": 190, "median_speed_km_per_s": 2.5, "median_lifetime_ps": 57, "percent_of_heat_capacity_that_carries_half_the_heat": 2.6}, "frequency_below_which_heat_is_carried_cm-1": {"50%": 73, "90%": 142}, "percent_of_heat_by_frequency_cm-1": {"0 to 20": 7, "20 to 40": 9, "40 to 60": 24, "60 to 80": 16, "80 to 100": 16, "100 to 120": 11, "120 to 140": 6, "140 to 160": 5, "160 to 180": 3, "over 180": 3}, "percent_of_heat_by_branch": {"1": 33, "2": 28, "3": 36, "4": 1, "5": 1, "6": 1, "7 to 9": 1}, "modes_that_carry_the_most_heat": [{"branch": 3, "at": "q = (3/17, 1/17, 1/17)", "equivalent_wavevectors": 24, "frequency_cm-1": 56, "speed_km_per_s": 5.0, "lifetime_ps": 140, "percent_of_heat": 3.5}, {"branch": 3, "at": "q = (1/17, 1/17, 1/17)", "equivalent_wavevectors": 8, "frequency_cm-1": 31, "speed_km_per_s": 5.4, "lifetime_ps": 230, "percent_of_heat": 3.1}, {"branch": 1, "at": "q = (1/17, 1/17, 1/17)", "equivalent_wavevectors": 8, "frequency_cm-1": 15, "speed_km_per_s": 2.5, "lifetime_ps": 1000, "percent_of_heat": 3.1}, {"branch": 2, "at": "q = (1/17, 1/17, 1/17)", "equivalent_wavevectors": 8, "frequency_cm-1": 15, "speed_km_per_s": 2.5, "lifetime_ps": 1000, "percent_of_heat": 3.1}, {"branch": 3, "at": "q = (2/17, 2/17, 0)", "equivalent_wavevectors": 12, "frequency_cm-1": 49, "speed_km_per_s": 5.1, "lifetime_ps": 180, "percent_of_heat": 2.6}, {"branch": 1, "at": "q = (5/17, 3/17, 1/17)", "equivalent_wavevectors": 48, "frequency_cm-1": 47, "speed_km_per_s": 2.6, "lifetime_ps": 180, "percent_of_heat": 2.1}, {"branch": 3, "at": "q = (2/17, 0, 0)", "equivalent_wavevectors": 6, "frequency_cm-1": 33, "speed_km_per_s": 4.8, "lifetime_ps": 210, "percent_of_heat": 1.7}, {"branch": 3, "at": "q = (5/17, 3/17, 1/17)", "equivalent_wavevectors": 48, "frequency_cm-1": 97, "speed_km_per_s": 4.2, "lifetime_ps": 46, "percent_of_heat": 1.4}], "heat_capacity_weighted_anharmonic_linewidth_percent_of_frequency": 0.27, "cubic_forces_at_classical_thermal_displacements_percent_of_harmonic": 11, "four_phonon_percent_of_heat_carrying_phonons_scattering": 3, "tunnelling_percent_of_conductivity": 0}, "structure": {"cell": {"a": 5.917}, "sites": [["Ta", "4a", 0, 0, 0], ["Ir", "4c", 0.25, 0.25, 0.25], ["Si", "4b", 0.5, 0.5, 0.5]], "relaxed_in": "r²SCAN", "starting_structure": "a calculated one from the Alexandria database"}, "ground_state": {"method": "r²SCAN", "program": "dft", "energy_above_hull_meV_per_atom": 45, "magnetic_order": "none"}, "notes_on_the_results": {"notes": ["The conductivity would be 4% higher without four-phonon scattering, and 3% lower in the relaxation-time approximation.", "Our own correction for the longest sound waves, which phono3py's mesh samples poorly, gives 6% of the conductivity.", "By the fitted force constants, the lowest optical mode at Γ is 201 cm⁻¹, with 54% of its kinetic energy on Ta and 44% on Ir; and the lowest mode of the waves that double the cell, at L, is 95 cm⁻¹, moving the atoms mostly across the wavevector, with 56% of its kinetic energy on Ir and 42% on Ta. A mode can be low because its atoms are heavy, so these shares needn't show which atom is held most loosely.", "A separate calculation of its harmonic spectrum, by frozen waves, found no imaginary mode at its own wavevectors.", "The remaining notes are on the crystal's structure and ground state.", "The crystal lies 45 meV per atom above another structure of this formula, a measured one (COD 7222613) in space group Pnma."]}, "run_times": {"this_property": ["Drawing of randomly displaced supercells: 1 s on 4 vCPUs (Intel Xeon).", "r²SCAN single point, 78 runs: from 18 s (18 atoms, 24 k-points) to 67 s (30 atoms, 18 k-points) on 4 vCPUs (Intel Xeon), summing to 45 min.", "r²SCAN single point, 4 runs (30 atoms): from 22 s (36 k-points) to 37 s (48 k-points) on 16 vCPUs (Intel Xeon), summing to 2.0 min.", "r²SCAN DFPT permittivity and Born charges with their ground state (3 atoms, 7×7×7 k-mesh, further k-points of its own for the field's response): 19 s on 4 vCPUs (Intel Xeon).", "phono3py and FourPhonon, phonon Boltzmann transport with three-phonon scattering and randomly sampled four-phonon processes, after a fit of force constants to given forces (3 atoms, 4,913 three-phonon q-points): 69 s on 16 vCPUs (AMD EPYC).", "Together these used 3.9 vCPU-hours."]}}